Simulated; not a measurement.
{"formula": "Bi4MnSe7", "space_group": "Cm", "property": "effective masses", "method": {"name": "r²SCAN+rVV10 without spin–orbit coupling or phonons, as the bare bands' conductivity masses, averaged over each edge's carriers at 300 K", "program": "The DFT code and BoltzTraP2 26.3.1", "known_error": "We have no test on magnets, whose masses depend strongly on the functional."}, "notes": ["A carrier's mass is the harmonic mean over directions.", "The distance to the next band is the least at one k-point, among the states within 0.1 eV of the edge.", "The masses are averaged over magnetic domains.", "The moments are held in their order, which a real crystal may have lost at 300 K. Another order, even of nearly the same energy, can halve or double a heavy mass.", "The remaining notes are on the crystal's structure and ground state.", "A non-collinear magnetic order, of which none was calculated, may be lower.", "The ground state's band edges weren't searched for again with spin–orbit coupling, so its gap with that may be too wide. The ground state's two gaps alone don't show whether spin–orbit coupling has inverted the bands.", "Without spin–orbit coupling, the gap in r²SCAN+rVV10 of a compound of Pb, Bi or Po can be far wider than the real one, as it is in PbTe and Bi₂Te₃.", "With spin–orbit coupling a gap in r²SCAN+rVV10 is usually too narrow, unless the bands are inverted, so it needn't be nearer the real one than the gap without.", "r²SCAN+rVV10 can choose the wrong magnetic order, or give one to a crystal that really has none."], "caution": "Some of these results are doubtful; see the notes after them.", "values": {"electron_mass_mₑ": 0.23, "electron_masses_by_direction_mₑ": {"along b": 0.13, "along a": 0.2, "normal to the ab plane": 20}, "electron_density_of_states_mass_mₑ": 0.51, "effective_density_of_conduction_states_at_300_K_per_cm3": 9.1e+18, "distance_to_the_next_conduction_band_of_its_spin_eV": 0.13, "hole_mass_mₑ": 1.3, "hole_masses_by_direction_mₑ": {"at 7° from a": 0.94, "along b": 1.1, "at 7° from the normal to the ab plane": 2.8}, "hole_density_of_states_mass_mₑ": 1.9, "effective_density_of_valence_states_at_300_K_per_cm3": 6.7e+19, "distance_to_the_next_valence_band_of_its_spin_eV": 0.13}, "structure": {"cell": {"a": 13.452, "b": 4.096, "c": 12.434, "beta": 105.13}, "sites": [["Bi", "2a", 0, 0, 0], ["Bi", "2a", 0.1441, 0, 0.4313], ["Bi", "2a", 0.309, 0, 0.1499], ["Bi", "2a", 0.6507, 0, 0.7406], ["Mn", "2a", 0.8886, 0, 0.5664], ["Se", "2a", 0.0147, 0, 0.7658], ["Se", "2a", 0.281, 0, 0.6393], ["Se", "2a", 0.3438, 0, 0.9397], ["Se", "2a", 0.5187, 0, 0.5261], ["Se", "2a", 0.662, 0, 0.0285], ["Se", "2a", 0.7653, 0, 0.3679], ["Se", "2a", 0.9653, 0, 0.2151]], "relaxed_in": "r²SCAN+rVV10", "starting_structure": "a calculated one from the Alexandria database"}, "ground_state": {"method": "r²SCAN+rVV10", "program": "dft", "energy_above_hull_meV_per_atom": 21, "magnetic_order": "antiferromagnetic"}, "notes_on_the_results": {"notes": ["Spin–orbit coupling, which is left out, takes much of r²SCAN+rVV10's gap, so the real masses may be far from these, and even several times lighter.", "HSE06 puts a band edge in another valley, so the masses may differ from these.", "The magnetic cell is twice as large as the crystal's primitive cell. That folds the bands, so the next band can be the same one, brought from another wavevector.", "The remaining notes are on the crystal's structure and ground state.", "Another structure of this formula, one built by analogy with a form of Bi₄MnS₇, in space group C2/m, lies 10 meV per atom below the crystal."]}, "run_times": {"this_property": ["r²SCAN+rVV10 single point with band energies, 7 runs (24 atoms, 72 k-points, spin-polarised): from 63 s (bands at 1 k-point) to 11 min (bands at 320 k-points) on 16 vCPUs (AMD EPYC), summing to 40 min.", "BoltzTraP2, band interpolation and Boltzmann transport (24 atoms, 12 bands, 653 irreducible k-points): 35 s on 4 vCPUs (AMD EPYC).", "Together these used 11 vCPU-hours."]}}